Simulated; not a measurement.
{"material": "amorphous Ge₂₅Se₆₃Te₁₂", "nominal_atomic_percent": {"Ge": 25.0, "Se": 63.0, "Te": 12.0}, "how_its_cells_were_made": "A learned potential (a NEP) cooled 6 melts of about 100 atoms (starting temperature 1200 K) at 0.7 K/ps, under 0.3 GPa, and another, PET-MAD, annealed them. VASP, in r²SCAN+rVV10 without spin, then relaxed each glass's atoms and volume at 0 K. The melts were cooled under a load, which was chosen to bring six trial glasses near their measured densities. So fast a quench leaves more disorder than a real glass has, and the composition may really crystallise or unmix.", "cell": "Number 1 of 6. One cell's values scatter about the glass's.", "atoms_in_the_cell": {"Ge": 25, "Se": 63, "Te": 12}, "structure": {"method": "A learned potential's quench, last relaxed in r²SCAN+rVV10 by our DFT code.", "cubic_cell_side_angstrom": 14.506, "positions_angstrom": {"Ge": [[6.41, 8.76, 8.85], [12.42, 11.79, 6.65], [6.1, 4.99, 14.21], [0.05, 6.04, 4.27], [11.66, 0.14, 10.85], [14.33, 5.6, 8.24], [6.02, 2.0, 11.9], [3.14, 4.16, 12.13], [11.11, 9.53, 13.47], [12.27, 0.96, 7.45], [2.87, 8.45, 3.76], [0.03, 9.44, 12.98], [9.11, 0.53, 13.37], [6.55, 8.37, 3.12], [9.78, 9.87, 8.05], [9.54, 6.38, 14.42], [2.38, 12.08, 12.88], [7.14, 11.52, 3.26], [11.11, 4.49, 7.11], [5.46, 1.74, 7.99], [8.23, 0.44, 2.75], [3.16, 3.61, 8.45], [9.0, 7.9, 11.1], [0.91, 2.46, 3.23], [8.1, 4.29, 2.59]], "Se": [[5.88, 0.37, 2.45], [6.61, 7.57, 10.93], [6.77, 0.35, 13.42], [10.05, 6.03, 12.12], [4.45, 7.71, 2.13], [11.05, 6.44, 5.89], [14.25, 0.85, 8.8], [6.93, 7.1, 7.27], [12.32, 2.8, 5.94], [6.99, 1.46, 9.82], [6.12, 10.02, 4.85], [5.78, 12.67, 1.7], [7.25, 7.06, 0.03], [6.53, 0.38, 6.39], [8.7, 13.07, 4.21], [9.6, 9.86, 5.68], [11.47, 11.37, 8.76], [0.8, 3.74, 12.27], [0.27, 11.64, 6.85], [13.98, 10.36, 0.58], [11.88, 10.05, 5.12], [9.05, 9.88, 12.38], [3.07, 13.12, 6.77], [8.71, 2.43, 4.0], [13.56, 4.65, 1.24], [9.91, 4.33, 1.04], [1.84, 4.49, 4.05], [2.87, 10.84, 4.03], [7.12, 4.06, 12.29], [3.31, 1.29, 8.83], [12.29, 4.83, 9.21], [0.72, 0.81, 4.94], [0.71, 7.92, 2.97], [3.16, 10.55, 0.04], [0.87, 6.92, 9.93], [3.69, 7.22, 5.64], [9.79, 14.33, 1.02], [4.01, 5.06, 10.14], [1.1, 10.75, 11.36], [12.61, 8.78, 11.73], [10.02, 13.28, 11.96], [10.27, 7.79, 9.09], [12.2, 1.8, 12.45], [4.35, 9.88, 8.58], [0.97, 13.8, 13.74], [4.91, 3.77, 6.84], [14.34, 7.18, 6.45], [7.84, 9.84, 1.73], [1.01, 7.32, 13.58], [11.82, 13.89, 5.71], [2.75, 1.83, 1.81], [9.98, 2.55, 12.45], [6.01, 3.68, 1.66], [7.78, 10.73, 8.94], [0.97, 3.65, 7.57], [3.74, 1.9, 12.53], [13.64, 13.52, 10.16], [3.83, 5.63, 13.88], [4.1, 12.93, 11.45], [11.07, 7.98, 0.79], [8.87, 3.67, 7.35], [10.48, 1.01, 8.99], [13.44, 2.42, 1.94]], "Te": [[5.57, 12.66, 7.17], [0.48, 11.54, 4.26], [8.15, 6.47, 4.06], [12.17, 5.55, 3.42], [12.18, 11.84, 14.01], [3.21, 0.16, 4.68], [6.06, 11.52, 12.31], [2.11, 13.88, 1.58], [2.45, 8.37, 7.52], [4.65, 9.28, 12.87], [14.02, 6.0, 11.99], [7.69, 5.21, 8.94]]}}, "density": {"method": "The volume that VASP's r²SCAN+rVV10 gave after the learned potential's quench.", "known_error": "It was about 4% under the measured density in 32 chalcogenide glasses and films.", "g_per_cm3": 4.53}, "thermal_conductivity": {"method": "Calculated by the harmonic theory of Allen and Feldman, in r²SCAN+rVV10 without spin, by our plane-wave PAW DFT code. That relaxed the cell's atoms again at its volume, to 0.003 eV/Å, and found its force constants by perturbation theory, at 300 eV and Γ. They were interpolated to 4×4×4 wavevectors, with the long-ranged forces of the Born charges. A mode's diffusivity sums its couplings to the others by the heat flux, and we gave that sum's delta function a Gaussian's standard deviation of 0.37 meV, which is four spacings of the lower half of the modes. The modes have Bose–Einstein statistics, and the structure is frozen at every temperature. Anharmonicity, the long free paths of sound waves, any electrons' heat and a film's interfaces are left out.", "known_error": "It usually reads low, and it failed its check on changes. For about 35 chalcogenide glasses and films at room temperature, it gave a median of about 0.75 of the measured value, and 0.6 to 1.15 for eight in ten. Most bulk selenides read about 0.7, as did Ge₂Sb₂Te₅, the best-measured film, while one laboratory's films and two Te-rich glasses mostly read high. It followed the changes among bulk Ge–Ga–Se glasses, but among like tellurides it did worse than assuming none. Other temperatures are unchecked, and many such glasses soften or crystallise below 600 K.", "at_300_k_w_per_m_k": 0.144, "along_x_y_and_z_at_300_k_w_per_m_k": [0.151, 0.166, 0.115], "by_temperature_w_per_m_k": {"100 K": 0.129, "150 K": 0.137, "200 K": 0.141, "250 K": 0.143, "300 K": 0.144, "400 K": 0.145, "500 K": 0.146, "600 K": 0.146}}, "dielectric_response": {"method": "Perturbation theory in r²SCAN+rVV10 by our DFT code, on one shifted k-point, with the ions' part from the harmonic modes at Γ. One soft mode can dominate that part in a cell.", "known_error": "These weren't checked against measurements, and defect levels in a quenched cell's gap can inflate them. In 99 chalcogenide cells the electronic constant was a median 6% above that of a method in VASP, and the static one 9%. In this cell, the program warned that the k-points may be too few for this response.", "electronic_dielectric_constant": 7.74, "static_dielectric_constant": 11.7, "mean_born_charges_e": {"Ge": 2.49, "Se": -1.19, "Te": 1.08}}, "run_times": ["r²SCAN+rVV10 relaxation, perturbation theory with a field and Allen–Feldman sums in our DFT code (100 atoms): 1,143 s on 16 vCPUs (AMD EPYC)."]}